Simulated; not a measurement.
{"formula": "LaPt2Zn9", "space_group": "I4_1/amd", "property": "orbital make-up of the electronic states", "method": {"name": "r²SCAN, with Löwdin's projections of the states", "program": "our DFT code", "known_error": "In our tests on 61 crystals, our DFT code and VASP agreed within 0.05 eV on a centre and 1 point on a share nine times in ten, but another choice of orbitals often changes a share by 10 to 60% of itself, and typically moves a centre by 0.1 eV, or by 0.3 for an early metal's d and 0.7 for a metal's p."}, "notes": ["Our DFT code projects the states on free atoms' orbitals, made orthogonal by Löwdin's method, and our own script averages over energy, so counts and shares are approximate.", "A shell's centre is the mean energy of the middle 80% of its filled states, over all its element's atoms, and its marks are the means around their 10% and 90% points. Its count includes its share of the bonds, so a formally empty shell has one too.", "In our tests against measurement (in arXiv:1505.05245 and arXiv:2007.11150), r²SCAN put the d states of Zn and Cd 1.6 to 3.2 eV too high.", "Energies are from the Fermi level, and states are counted down to −12 eV, or −17 for La 5d and Zn 3d. A shell may have gaps between its marks, so its centre is a mean and needn't be a level. Weight in a distant band can pull a mark far out, and the centre too.", "Densities of states are of both spins, and are converged to about 5%, except beside narrow peaks and in dips. Those at the Fermi level are averaged over about 0.1 eV, so beside a steep edge they take in its tail.", "The d shell of La is wide enough to take in part of the neighbours' states, so its weight in the filled states and at the Fermi level can be too high.", "The f shell of La is empty in the free atom, so its count is mixed in from other states, and its weight in the filled states and at the Fermi level depends much on the projection.", "These states are calculated without spin–orbit coupling, which would split Pt 5d."], "caution": "Some of these results are doubtful; see the notes after them.", "structure": {"origin_choice": 2, "cell": {"a": 10.577, "c": 6.888}, "sites": [["La", "4a", 0, 0.75, 0.125], ["Pt", "8d", 0, 0, 0.5], ["Zn", "4b", 0, 0.25, 0.375], ["Zn", "32i", 0.1228, 0.0423, 0.1811]], "relaxed_in": "r²SCAN", "starting_structure": "a calculated one from the Alexandria database"}, "values": {"filled_shells": {"La 5d": {"electrons_per_atom": 3.0, "centre_eV": -2.33, "lower_mark_eV": -6.7, "upper_mark_eV": -0.2}, "La 4f": {"electrons_per_atom": 0.2, "centre_eV": -1.49, "lower_mark_eV": -5.5, "upper_mark_eV": -0.1}, "Pt 5d": {"electrons_per_atom": 9.3, "centre_eV": -3.51, "lower_mark_eV": -6.0, "upper_mark_eV": -2.1}, "Zn 3d": {"electrons_per_atom": 10.0, "centre_eV": -7.47, "lower_mark_eV": -8.1, "upper_mark_eV": -6.9}}, "states_at_the_fermi_level_per_eV_per_atom": 0.46, "mean_states_per_eV_per_atom_in_ranges_from_the_fermi_level": {"−1.5 to 0 eV": 0.37, "−0.3 to 0 eV": 0.5, "0 to 0.3 eV": 0.35, "0 to 1.5 eV": 0.28}, "shares_at_the_fermi_level_percent": {"La 5d": 19, "Pt 5d": 10, "La 4f": 3, "Zn 3d": 2, "the rest": 66}, "states_at_the_fermi_level_per_eV_per_atom_of_its_element": {"La 5d": 1.07, "La 4f": 0.16, "Pt 5d": 0.29, "Zn 3d": 0.01}}, "ground_state": {"method": "r²SCAN", "program": "our DFT code", "energy_above_hull_meV_per_atom": 0, "magnetic_order": "none"}, "notes_on_the_results": {"notes": ["Within 1.5 eV of the Fermi level the density of states, per eV and atom and averaged over about 0.1 eV, is highest (0.52) at −0.15 eV. It stays above half of that from −1.48 to +0.53 eV. Within 1.5 eV of the Fermi level it is lowest (0.20) at +0.65 eV.", "The rest of the states lies in shells that aren't named, such as most elements' outer s, or in no orbital, as between the atoms. At the Fermi level it is so large that the named shells are a poor description. Most metals' empty p shells aren't projected on, so their neighbours' counts and shares take in part of that weight."]}, "run_times": {"this_property": ["Our DFT code, r²SCAN single point with density of states (24 atoms, 6×6×6 k-mesh, 12×12×12 k-mesh for the density of states): 91 s on 16 vCPUs (AMD EPYC)."]}}